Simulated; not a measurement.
{"formula": "Ru2TiAl", "space_group": "Fm-3m", "property": "relaxed structure and formation energy", "method": {"name": "r²SCAN", "program": "dft", "known_error": "On alloys and other crystals with few anions or none in our tests, it missed measured formation enthalpies by 0.05 eV per atom and volumes by 1.5% on average. Its competing phases and elements may have used one too. Put on one zero, their energies agreed within 0.13 meV per atom in nine of ten, but about one magnetic run in fifty ended in another state."}, "notes": ["A learned potential took the relaxation's first steps, and DFT finished it. No distortion of lower symmetry was looked for, except any that an order of spins or orbitals brings, so the crystal may be unstable against one.", "The hull is built from a list of measured and predicted phases of these elements, in the same method. Most of those were relaxed by a learned potential and then loosely by DFT, which in a few left the potential's cell as it was.", "In our tests the cohesive energies of 22 transition metals missed by 0.4 eV per atom on average, and a compound carries its elements' errors in proportion.", "The states at the Fermi level are averaged over about 0.1 eV.", "The formation energy is relative to hcp Ru, ω-Ti (lower in r²SCAN than its usual form) and fcc Al.", "Our list of phases has no other structure of this formula, so none was compared.", "The relaxed crystal is itself among the listed phases, one from the Materials Project."], "structure": {"cell": {"a": 6.053}, "sites": [["Ru", "8c", 0.25, 0.25, 0.25], ["Ti", "4a", 0, 0, 0], ["Al", "4b", 0.5, 0.5, 0.5]], "relaxed_in": "r²SCAN", "before_relaxation": {"source": "a calculated one from the Open Quantum Materials Database", "space_group": "Fm-3m", "cell": {"a": 6.087}, "sites": [["Ru", "8c", 0.25, 0.25, 0.25], ["Ti", "4a", 0, 0, 0], ["Al", "4b", 0.5, 0.5, 0.5]]}}, "values": {"formation_energy_eV_per_atom": -0.829, "energy_above_hull_meV_per_atom": 0, "cohesive_energy_eV_per_atom": 6.05, "band_gap_eV": 0.0, "states_at_fermi_level_per_eV_per_atom": 0.88, "unenhanced_sommerfeld_coefficient_mJ_per_K2_per_mol_of_atoms": 2.06, "density_g_per_cm3": 8.3, "volume_Å3_per_atom": 13.86, "magnetic_order": "none", "dimensions_of_bonding": 3, "is_polar": false, "nearest_neighbours_Å": {"Ru–Al": 2.62, "Ru–Ti": 2.62}, "neighbours": {"Ru": "4 Ti at 2.62 Å, 4 Al at 2.62 Å and 6 Ru at 3.03 Å", "Ti": "8 Ru at 2.62 Å and 6 Al at 3.03 Å", "Al": "8 Ru at 2.62 Å and 6 Ti at 3.03 Å"}, "lowest_mixture_of_other_formulas": [{"formula": "TiRu4Al3", "space_group": "I4/mmm", "share_of_atoms": 0.5, "formation_energy_eV_per_atom": -0.787, "structure_is_from": "Alexandria"}, {"formula": "Ti3Ru4Al", "space_group": "I4/mmm", "share_of_atoms": 0.5, "formation_energy_eV_per_atom": -0.865, "structure_is_by_analogy": true}], "energy_above_that_mixture_meV_per_atom": -3}, "notes_on_the_results": {"notes": ["No lower state came from starting with parallel or opposed spins."]}, "run_times": {"relaxation_and_ground_state": ["The learned potential PET-MAD, first guess at the structure, which DFT may not use (4 atoms): 14 s on 4 vCPUs (AMD EPYC).", "r²SCAN single point, 15 runs: from 5 s (4 atoms, 8×8×8 k-mesh, light settings) to 12 s (8 atoms, 256 k-points, spin-polarised, light settings) on 4 vCPUs (AMD EPYC), summing to 2.0 min.", "r²SCAN relaxation, 2 runs (4 atoms, 4 steps): 7 s (9×9×9 k-mesh) and 13 s (16×16×16 k-mesh) on 4 vCPUs (AMD EPYC).", "r²SCAN single point with band energies (4 atoms, 9×9×9 k-mesh, bands at 132 k-points): 8 s on 4 vCPUs (AMD EPYC).", "Together these used 11 vCPU-minutes."]}}